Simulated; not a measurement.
{"formula": "Au8SnSb6", "space_group": "P-1", "property": "Bader charges", "method": {"name": "r²SCAN, with Bader's analysis of the density", "program": "our DFT code", "known_error": "In our tests on over 100 crystals, our DFT code's and VASP's mean charges of an element differed by 0.01 e in the median, and by about 0.3 e at most, in perchlorates, where our DFT code's match a calculation with all the electrons."}, "notes": ["Sites are numbered by element in the order of the structure's list, and are given only where an element's atoms differ by 0.05 e or more.", "A Bader charge is not an oxidation state: in a salt it's usually smaller, and in an alloy it also counts how the atoms share the space.", "Our own script averages the atoms' charges, and gives any maximum of the density on a bond between two like atoms of a non-metal or metalloid to those atoms.", "Electrons between the atoms, as in an electride, count as an atom's unless the density has a maximum there.", "The values leave out spin–orbit coupling."], "caution": "The crystal's structure or ground state is in some doubt; see the notes after the results.", "values": {"mean_charges_e": {"Au": -0.42, "Sn": 0.74, "Sb": 0.43}, "charges_of_unlike_sites_e": {"Au1": -0.4, "Au2": -0.38, "Au3": -0.44, "Au4": -0.45, "Sb1": 0.37, "Sb2": 0.47, "Sb3": 0.46}, "mean_basin_volumes_Å3": {"Au": 24.0, "Sn": 19.7, "Sb": 25.6}}, "structure": {"cell": {"a": 4.418, "b": 9.123, "c": 9.572, "alpha": 107.35, "beta": 94.8, "gamma": 93.99}, "sites": [["Au", "2i", 0.0929, 0.707, 0.6911], ["Au", "2i", 0.439, 0.9911, 0.7965], ["Au", "2i", 0.3866, 0.7714, 0.3325], ["Au", "2i", 0.4621, 0.2554, 0.0586], ["Sn", "1a", 0, 0, 0], ["Sb", "2i", 0.0463, 0.6631, 0.0665], ["Sb", "2i", 0.1993, 0.0906, 0.4285], ["Sb", "2i", 0.4244, 0.4781, 0.3432]], "relaxed_in": "r²SCAN", "starting_structure": "a calculated one from the Alexandria database"}, "ground_state": {"method": "r²SCAN", "program": "our DFT code", "energy_above_hull_meV_per_atom": 78, "magnetic_order": "none"}, "notes_on_the_results": {"notes": ["The remaining notes are on the crystal's structure and ground state.", "The crystal's relaxation moved far from the starting structure.", "Started from a learned potential's guess instead, DFT relaxes the crystal into another form, with space group P-1 and 23.69 Å³ per atom, which is 5 meV per atom lower, and which the energy above the hull doesn't count."]}, "run_times": {"this_property": ["Our DFT code, r²SCAN single point with Bader charges (15 atoms, 275 k-points): 79 s on 16 vCPUs (Intel Xeon)."]}}